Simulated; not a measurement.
{"formula": "CuS3O9", "space_group": "Cc", "property": "infrared spectrum", "method": {"name": "r²SCAN, from the harmonic vibrations at Γ and the Born charges, with those charges from Berry phases, and with the electronic permittivity in HSE06", "program": "dft", "known_error": "In our tests of r²SCAN on 200 measured infrared and Raman lines of 41 crystals, half of the frequencies were within 1.6% and nine in ten within 7%, soft ones worst, but no intensity was compared with a measurement; none of those tests was on a magnet."}, "notes": ["In our tests HSE06's electronic permittivity was 5% below the measured one in MnO, and 7 to 25% below PBEsol+U's in four oxides.", "By symmetry, the optical modes are 37A′ + 38A″, seen in both Raman and infrared spectra.", "Only a few kinds of bond are examined in naming a mode's motion, so it may also stretch others.", "The magnetic order has less symmetry than the atoms, and the modes are averaged over its domains, so any splitting that it causes is left out.", "The lines are at their harmonic, transverse frequencies. Stability away from Γ wasn't calculated. Intensities are areas, averaged over directions and for a mole of the formula as it's written. A relative one has the largest as 100. Brackets give the direction of the field that is absorbed. Only the main shares of the kinetic energy are given.", "The remaining notes are on the crystal's structure and ground state.", "r²SCAN binds monovalent Cu in oxides too weakly against divalent Cu and the metal, by about 0.1 eV for each Cu atom in our test against measurement. So it makes Cu₂O unstable against CuO and Cu, though the real one is stable.", "r²SCAN can choose the wrong magnetic order, or give one to a crystal that really has none."], "caution": "The crystal's structure or ground state is in some doubt; see the notes after the results.", "structure": {"cell": {"a": 13.399, "b": 7.485, "c": 8.819, "beta": 126.75}, "sites": [["Cu", "4a", 0, 0.2422, 0], ["S", "4a", 0.1026, 0.457, 0.8038], ["S", "4a", 0.2379, 0.039, 0.7593], ["S", "4a", 0.364, 0.4897, 0.6234], ["O", "4a", 0.0514, 0.3308, 0.6548], ["O", "4a", 0.0801, 0.3531, 0.251], ["O", "4a", 0.0824, 0.4232, 0.947], ["O", "4a", 0.1643, 0.0405, 0.0726], ["O", "4a", 0.253, 0.4335, 0.9143], ["O", "4a", 0.3202, 0.3352, 0.6608], ["O", "4a", 0.3321, 0.0756, 0.4106], ["O", "4a", 0.3925, 0.3534, 0.2418], ["O", "4a", 0.4629, 0.46, 0.601]], "relaxed_in": "r²SCAN", "starting_structure": "a calculated one from the Alexandria database"}, "values": {"infrared_active_lines": 75, "strongest_line_cm-1": 1146, "its_intensity_km_per_mol": 1402, "total_intensity_km_per_mol": 8139, "highest_polar_longitudinal_frequency_cm-1": 1380, "lines": [{"frequency_cm-1": 58, "symmetry": "A″ (∥ b)", "relative_intensity": 0, "raman_active": true, "kinetic_energy": "O 60%, Cu 23%, S 16%"}, {"frequency_cm-1": 66, "symmetry": "A′ (⊥ b)", "relative_intensity": 0, "raman_active": true, "kinetic_energy": "O 57%, S 39%", "motion": "shifts SO₂ groups"}, {"frequency_cm-1": 74, "symmetry": "A″ (∥ b)", "relative_intensity": 0, "raman_active": true, "kinetic_energy": "O 53%, S 38%", "motion": "shifts SO₂ groups"}, {"frequency_cm-1": 78, "symmetry": "A″ (∥ b)", "relative_intensity": 0, "raman_active": true, "kinetic_energy": "O 56%, S 43%", "motion": "turns SO₂ groups"}, {"frequency_cm-1": 84, "symmetry": "A′ (⊥ b)", "relative_intensity": 0, "raman_active": true, "kinetic_energy": "O 80%, S 19%"}, {"frequency_cm-1": 86, "symmetry": "A″ (∥ b)", "relative_intensity": 0, "raman_active": true, "kinetic_energy": "O 66%, S 27%"}, {"frequency_cm-1": 88, "symmetry": "A′ (⊥ b)", "relative_intensity": 0, "raman_active": true, "kinetic_energy": "O 74%, S 24%"}, {"frequency_cm-1": 97, "symmetry": "A′ (⊥ b)", "relative_intensity": 3, "raman_active": true, "kinetic_energy": "O 39%, S 32%, Cu 29%"}, {"frequency_cm-1": 106, "symmetry": "A″ (∥ b)", "relative_intensity": 0, "raman_active": true, "kinetic_energy": "O 71%, S 20%"}, {"frequency_cm-1": 106, "symmetry": "A′ (⊥ b)", "relative_intensity": 0, "raman_active": true, "kinetic_energy": "O 56%, Cu 27%, S 18%"}, {"frequency_cm-1": 115, "symmetry": "A′ (⊥ b)", "relative_intensity": 0, "raman_active": true, "kinetic_energy": "O 52%, S 41%", "motion": "shifts SO₂ groups"}, {"frequency_cm-1": 117, "symmetry": "A″ (∥ b)", "relative_intensity": 0, "raman_active": true, "kinetic_energy": "O 59%, S 38%", "motion": "shifts SO₂ groups"}, {"frequency_cm-1": 118, "symmetry": "A″ (∥ b)", "relative_intensity": 0, "raman_active": true, "kinetic_energy": "O 77%, S 20%"}, {"frequency_cm-1": 121, "symmetry": "A′ (⊥ b)", "relative_intensity": 1, "raman_active": true, "kinetic_energy": "O 64%, S 22%"}, {"frequency_cm-1": 132, "symmetry": "A′ (⊥ b)", "relative_intensity": 0, "raman_active": true, "kinetic_energy": "O 75%"}, {"frequency_cm-1": 133, "symmetry": "A″ (∥ b)", "relative_intensity": 1, "raman_active": true, "kinetic_energy": "O 60%, Cu 34%"}, {"frequency_cm-1": 140, "symmetry": "A′ (⊥ b)", "relative_intensity": 0, "raman_active": true, "kinetic_energy": "O 73%, S 20%"}, {"frequency_cm-1": 144, "symmetry": "A″ (∥ b)", "relative_intensity": 0, "raman_active": true, "kinetic_energy": "O 57%, S 23%, Cu 20%"}, {"frequency_cm-1": 150, "symmetry": "A′ (⊥ b)", "relative_intensity": 5, "raman_active": true, "kinetic_energy": "O 67%, S 18%, Cu 15%"}, {"frequency_cm-1": 152, "symmetry": "A″ (∥ b)", "relative_intensity": 0, "raman_active": true, "kinetic_energy": "O 75%, S 21%"}, {"frequency_cm-1": 159, "symmetry": "A′ (⊥ b)", "relative_intensity": 0, "raman_active": true, "kinetic_energy": "O 82%", "motion": "turns SO₂ groups"}, {"frequency_cm-1": 160, "symmetry": "A″ (∥ b)", "relative_intensity": 0, "raman_active": true, "kinetic_energy": "O 66%, S 20%"}, {"frequency_cm-1": 170, "symmetry": "A′ (⊥ b)", "relative_intensity": 0, "raman_active": true, "kinetic_energy": "O 77%"}, {"frequency_cm-1": 173, "symmetry": "A″ (∥ b)", "relative_intensity": 0, "raman_active": true, "kinetic_energy": "O 58%, Cu 29%"}, {"frequency_cm-1": 185, "symmetry": "A′ (⊥ b)", "relative_intensity": 2, "raman_active": true, "kinetic_energy": "O 72%, S 20%"}, {"frequency_cm-1": 187, "symmetry": "A″ (∥ b)", "relative_intensity": 0, "raman_active": true, "kinetic_energy": "O 73%, S 17%"}, {"frequency_cm-1": 194, "symmetry": "A″ (∥ b)", "relative_intensity": 0, "raman_active": true, "kinetic_energy": "O 73%, S 18%"}, {"frequency_cm-1": 204, "symmetry": "A″ (∥ b)", "relative_intensity": 1, "raman_active": true, "kinetic_energy": "O 73%, Cu 18%"}, {"frequency_cm-1": 205, "symmetry": "A′ (⊥ b)", "relative_intensity": 2, "raman_active": true, "kinetic_energy": "O 84%"}, {"frequency_cm-1": 252, "symmetry": "A′ (⊥ b)", "relative_intensity": 10, "raman_active": true, "kinetic_energy": "Cu 52%, O 41%"}, {"frequency_cm-1": 260, "symmetry": "A″ (∥ b)", "relative_intensity": 2, "raman_active": true, "kinetic_energy": "O 56%, Cu 38%"}, {"frequency_cm-1": 293, "symmetry": "A′ (⊥ b)", "relative_intensity": 7, "raman_active": true, "kinetic_energy": "O 67%, Cu 27%", "motion": "bends S₂O₇ groups"}, {"frequency_cm-1": 298, "symmetry": "A″ (∥ b)", "relative_intensity": 1, "raman_active": true, "kinetic_energy": "O 76%, Cu 19%", "motion": "bends S₂O₇ groups"}, {"frequency_cm-1": 315, "symmetry": "A′ (⊥ b)", "relative_intensity": 2, "raman_active": true, "kinetic_energy": "O 79%", "motion": "bends S₂O₇ groups"}, {"frequency_cm-1": 317, "symmetry": "A″ (∥ b)", "relative_intensity": 4, "raman_active": true, "kinetic_energy": "O 75%, Cu 16%", "motion": "bends S₂O₇ groups"}, {"frequency_cm-1": 332, "symmetry": "A′ (⊥ b)", "relative_intensity": 1, "raman_active": true, "kinetic_energy": "O 82%, S 16%", "motion": "bends S₂O₇ groups"}, {"frequency_cm-1": 333, "symmetry": "A″ (∥ b)", "relative_intensity": 0, "raman_active": true, "kinetic_energy": "O 84%, S 15%", "motion": "bends S₂O₇ groups"}, {"frequency_cm-1": 374, "symmetry": "A′ (⊥ b)", "relative_intensity": 0, "raman_active": true, "kinetic_energy": "O 90%", "motion": "bends S₂O₇ groups"}, {"frequency_cm-1": 403, "symmetry": "A″ (∥ b)", "relative_intensity": 0, "raman_active": true, "kinetic_energy": "O 88%", "motion": "bends S₂O₇ groups"}, {"frequency_cm-1": 452, "symmetry": "A″ (∥ b)", "relative_intensity": 1, "raman_active": true, "kinetic_energy": "O 93%", "motion": "bends S₂O₇ groups"}, {"frequency_cm-1": 458, "symmetry": "A′ (⊥ b)", "relative_intensity": 3, "raman_active": true, "kinetic_energy": "O 95%", "motion": "bends S₂O₇ groups"}, {"frequency_cm-1": 493, "symmetry": "A″ (∥ b)", "relative_intensity": 1, "raman_active": true, "kinetic_energy": "O 91%", "motion": "bends S₂O₇ groups"}, {"frequency_cm-1": 498, "symmetry": "A′ (⊥ b)", "relative_intensity": 0, "raman_active": true, "kinetic_energy": "O 91%", "motion": "bends S₂O₇ groups"}, {"frequency_cm-1": 519, "symmetry": "A′ (⊥ b)", "relative_intensity": 54, "raman_active": true, "kinetic_energy": "S 51%, O 48%", "motion": "bends S₂O₇ groups"}, {"frequency_cm-1": 522, "symmetry": "A′ (⊥ b)", "relative_intensity": 7, "raman_active": true, "kinetic_energy": "O 70%, S 30%", "motion": "bends SO₂ groups"}, {"frequency_cm-1": 523, "symmetry": "A″ (∥ b)", "relative_intensity": 7, "raman_active": true, "kinetic_energy": "O 73%, S 27%", "motion": "bends SO₂ groups"}, {"frequency_cm-1": 530, "symmetry": "A″ (∥ b)", "relative_intensity": 0, "raman_active": true, "kinetic_energy": "S 51%, O 47%", "motion": "bends S₂O₇ groups"}, {"frequency_cm-1": 550, "symmetry": "A″ (∥ b)", "relative_intensity": 0, "raman_active": true, "kinetic_energy": "O 76%, S 24%", "motion": "bends S₂O₇ groups"}, {"frequency_cm-1": 553, "symmetry": "A′ (⊥ b)", "relative_intensity": 3, "raman_active": true, "kinetic_energy": "O 75%, S 24%", "motion": "bends S₂O₇ groups"}, {"frequency_cm-1": 573, "symmetry": "A″ (∥ b)", "relative_intensity": 0, "raman_active": true, "kinetic_energy": "O 82%, S 18%", "motion": "bends S₂O₇ groups"}, {"frequency_cm-1": 574, "symmetry": "A′ (⊥ b)", "relative_intensity": 5, "raman_active": true, "kinetic_energy": "O 77%, S 20%", "motion": "bends S₂O₇ groups"}, {"frequency_cm-1": 588, "symmetry": "A′ (⊥ b)", "relative_intensity": 1, "raman_active": true, "kinetic_energy": "O 78%, S 21%", "motion": "bends S₂O₇ groups"}, {"frequency_cm-1": 588, "symmetry": "A″ (∥ b)", "relative_intensity": 3, "raman_active": true, "kinetic_energy": "O 76%, S 22%", "motion": "bends S₂O₇ groups"}, {"frequency_cm-1": 650, "symmetry": "A″ (∥ b)", "relative_intensity": 0, "raman_active": true, "kinetic_energy": "O 70%, S 28%", "motion": "bends S₂O₇ groups"}, {"frequency_cm-1": 650, "symmetry": "A′ (⊥ b)", "relative_intensity": 1, "raman_active": true, "kinetic_energy": "O 71%, S 28%", "motion": "bends S₂O₇ groups"}, {"frequency_cm-1": 712, "symmetry": "A′ (⊥ b)", "relative_intensity": 13, "raman_active": true, "kinetic_energy": "O 59%, S 41%", "motion": "stretches S–O"}, {"frequency_cm-1": 717, "symmetry": "A″ (∥ b)", "relative_intensity": 3, "raman_active": true, "kinetic_energy": "O 62%, S 38%", "motion": "stretches S–O"}, {"frequency_cm-1": 734, "symmetry": "A′ (⊥ b)", "relative_intensity": 68, "raman_active": true, "kinetic_energy": "O 88%", "motion": "stretches S–O antisymmetrically"}, {"frequency_cm-1": 740, "symmetry": "A″ (∥ b)", "relative_intensity": 2, "raman_active": true, "kinetic_energy": "O 86%", "motion": "stretches S–O antisymmetrically"}, {"frequency_cm-1": 1026, "symmetry": "A′ (⊥ b)", "relative_intensity": 21, "raman_active": true, "kinetic_energy": "O 95%", "motion": "stretches S–O"}, {"frequency_cm-1": 1029, "symmetry": "A″ (∥ b)", "relative_intensity": 2, "raman_active": true, "kinetic_energy": "O 95%", "motion": "stretches S–O symmetrically"}, {"frequency_cm-1": 1071, "symmetry": "A″ (∥ b)", "relative_intensity": 10, "raman_active": true, "kinetic_energy": "O 81%, S 19%", "motion": "stretches S–O"}, {"frequency_cm-1": 1090, "symmetry": "A′ (⊥ b)", "relative_intensity": 1, "raman_active": true, "kinetic_energy": "O 83%, S 17%", "motion": "stretches S–O symmetrically"}, {"frequency_cm-1": 1107, "symmetry": "A′ (⊥ b)", "relative_intensity": 2, "raman_active": true, "kinetic_energy": "O 57%, S 43%", "motion": "stretches S–O antisymmetrically"}, {"frequency_cm-1": 1138, "symmetry": "A′ (⊥ b)", "relative_intensity": 31, "raman_active": true, "kinetic_energy": "O 73%, S 27%", "motion": "stretches S–O"}, {"frequency_cm-1": 1140, "symmetry": "A″ (∥ b)", "relative_intensity": 21, "raman_active": true, "kinetic_energy": "O 76%, S 24%", "motion": "stretches S–O symmetrically"}, {"frequency_cm-1": 1146, "symmetry": "A′ (⊥ b)", "relative_intensity": 100, "raman_active": true, "kinetic_energy": "O 62%, S 38%", "motion": "stretches S–O antisymmetrically"}, {"frequency_cm-1": 1152, "symmetry": "A″ (∥ b)", "relative_intensity": 65, "raman_active": true, "kinetic_energy": "O 58%, S 42%", "motion": "stretches S–O antisymmetrically"}, {"frequency_cm-1": 1201, "symmetry": "A″ (∥ b)", "relative_intensity": 0, "raman_active": true, "kinetic_energy": "O 58%, S 42%", "motion": "stretches S–O antisymmetrically"}, {"frequency_cm-1": 1288, "symmetry": "A′ (⊥ b)", "relative_intensity": 37, "raman_active": true, "kinetic_energy": "O 58%, S 42%", "motion": "stretches S–O antisymmetrically"}, {"frequency_cm-1": 1300, "symmetry": "A″ (∥ b)", "relative_intensity": 4, "raman_active": true, "kinetic_energy": "O 58%, S 42%", "motion": "stretches S–O antisymmetrically"}, {"frequency_cm-1": 1339, "symmetry": "A″ (∥ b)", "relative_intensity": 17, "raman_active": true, "kinetic_energy": "O 57%, S 43%", "motion": "stretches S–O antisymmetrically"}, {"frequency_cm-1": 1339, "symmetry": "A′ (⊥ b)", "relative_intensity": 15, "raman_active": true, "kinetic_energy": "O 57%, S 43%", "motion": "stretches S–O antisymmetrically"}, {"frequency_cm-1": 1349, "symmetry": "A′ (⊥ b)", "relative_intensity": 17, "raman_active": true, "kinetic_energy": "O 58%, S 42%", "motion": "stretches S–O antisymmetrically"}, {"frequency_cm-1": 1359, "symmetry": "A″ (∥ b)", "relative_intensity": 16, "raman_active": true, "kinetic_energy": "O 57%, S 43%", "motion": "stretches S–O antisymmetrically"}]}, "ground_state": {"method": "r²SCAN", "program": "dft", "energy_above_hull_meV_per_atom": 29, "magnetic_order": "antiferromagnetic"}, "notes_on_the_results": {"notes": ["The Born charges, as means over directions and each element's atoms, are 2.36 for Cu, 3.25 for S and −1.35 for O. A line's dipole needn't follow from the mean Born charges, since their principal values run from 1.62 to 2.87 for Cu, from 1.00 to 4.67 for S and from −3.54 to −0.31 for O.", "The remaining notes are on the crystal's structure and ground state.", "Without a U, the gap in r²SCAN of a compound with moments on an open d shell can be several times too narrow."]}, "run_times": {"this_property": ["r²SCAN finite-difference Γ-point phonons with their ground state (52 atoms, 40 k-points, spin-polarised): 4.1 h on 16 vCPUs (Intel Xeon).", "r²SCAN single point with Berry-phase polarisation, 157 runs (52 atoms, 75 k-points, spin-polarised): 1.9 to 8.2 min each on 16 vCPUs, summing to 7.5 h.", "HSE06 single point (52 atoms, 18 k-points, spin-polarised): 6.7 min on 16 vCPUs (Intel Xeon).", "HSE06 DFPT permittivity and Born charges with their ground state (52 atoms, 18 k-points, further k-points of its own for the field's response, spin-polarised): 45 min on 32 vCPUs (Intel Xeon).", "Together these used 212 vCPU-hours."]}}